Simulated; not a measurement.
{"formula": "Ba6In2O", "space_group": "Fm-3m", "property": "surface energy and work function", "of": {"face": "(2 1 0)", "termination": "half a plane of Ba2In2, with Ba at 1.13 Å beneath it as cut"}, "method": {"name": "r²SCAN on a slab", "program": "dft", "known_error": "In our r²SCAN tests on four faces of Fe and Ni, work functions were 0.25 to 1.0 eV too low, and Fe's mean surface energy matched measurement; other magnets' are untested."}, "notes": ["The slab was started in the crystal's magnetic order, and no other was tried at the face.", "The surface stress is rough: in our test on one face of a metal, it went from 0.8 to 1.9 N/m with the mesh and the thickness.", "The cut leaves half of one plane on each side, and a face that ends in a whole plane can have very different values.", "The cut breaks 14.2 Ba–In (3.97 Å) and 1.4 Ba–O (2.70 Å) bonds per nm², for the two new faces together.", "The slab is bare and stoichiometric. A learned potential (PET-OMat) chose its cut and starting positions, from which r²SCAN relaxed it, with its middle held. A reconstruction may have been missed, and no other thickness was tried.", "The remaining notes are on the crystal's structure and ground state.", "r²SCAN can give a metal moments that are too large, or that the real one lacks, and can choose the wrong order."], "caution": "Some of these results are doubtful; see the notes after them.", "values": {"surface_energy_J_per_m2": null, "work_function_eV": 2.34, "tensile_surface_stress_averaged_over_directions_N_per_m": 0.3, "outer_atoms_move_out_from_slab_middle_A": {"Ba": -0.56, "In": -0.7}}, "structure": {"cell": {"a": 11.235}, "sites": [["Ba", "24e", 0.24, 0, 0], ["In", "8c", 0.25, 0.25, 0.25], ["O", "4a", 0, 0, 0]], "relaxed_in": "r²SCAN", "starting_structure": "a calculated one from the Alexandria database", "slab": {"atoms": 45, "thickness_A": 12.6, "surface_cell": {"a": 11.23, "b": 13.76, "gamma": 114.1}}}, "ground_state": {"method": "r²SCAN", "program": "dft", "energy_above_hull_meV_per_atom": 57, "magnetic_order": "ferromagnetic", "kind_of_order_is_decided_in_this_method": false}, "notes_on_the_results": {"notes": ["Relaxed in a learned potential, the crystal would itself distort in this face's cell. That may have lowered the surface energy by up to 0.05 J/m², so it isn't given as a value. The slab's free planes may have distorted too, so its other values are less sure.", "Relaxing moves Ba atoms by up to 1.1 Å, so the values are of a face that has rearranged, and may no longer end as it was cut.", "Another cut of this face, which the learned potential puts about as low or lower, wasn't calculated to the end or failed a check.", "The remaining notes are on the crystal's structure and ground state.", "Another structure of this formula, one from Alexandria in space group P2_1/c, lies 32 meV per atom below the crystal.", "The magnetic order is undecided, since no order with opposed spins was tried."]}, "run_times": {"this_property": ["The learned potential PET-OMat, first guess at the structure, which DFT may not use (9 atoms): 8 s on 4 vCPUs (AMD EPYC).", "The learned potential PET-OMat, screening and relaxations of candidate slabs, 3 runs (at most 96 atoms): from 34 s (1 face) to 5.0 min (7 faces) on 16 vCPUs (AMD EPYC), summing to 6.5 min.", "r²SCAN relaxation in a fixed cell, 4 runs (spin-polarised, cell with vacuum): from 97 s (18 atoms, 25 k-points, 5 steps) to 62 min (45 atoms, 12 k-points, 17 steps) on 16 vCPUs (Intel Xeon), summing to 89 min.", "r²SCAN single point, 10 runs (spin-polarised): from 43 s (9 atoms, 490 k-points) to 18 min (45 atoms, 20 k-points, cell with vacuum) on 16 vCPUs, summing to 53 min.", "Together these used 40 vCPU-hours.", "These runs were for 4 cuts of its faces together."]}}